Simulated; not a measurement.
{"formula": "Cu4HfTe4", "space_group": "I-42m", "property": "electronic permittivity and Born charges", "method": {"name": "HSE06 perturbation theory, with the ions held, on the structure from r²SCAN+rVV10", "program": "dft", "known_error": "In our tests of HSE06 on 19 crystals without moments, the electronic permittivity was typically 2% from the measured one, and at worst 35% too low."}, "notes": ["The indices and the reflectance, at normal incidence, hold well below the gap and above the vibrations, and the polarisability is by Clausius and Mossotti's relation. A single permittivity is a mean over directions, and the single index and the reflectance follow from the mean electronic permittivity. The principal indices are listed lowest first, and the birefringence is their spread.", "Tensors have x along a and y in the plane of a and b, and a Born tensor is that of the atom at its site's listed position, with a row for each direction of the field. An element's sites are numbered in the structure's order.", "The structure's stability wasn't tested in HSE06.", "The values leave out spin–orbit coupling.", "The remaining notes are on the crystal's structure and ground state.", "r²SCAN+rVV10 puts Cu's and Ag's filled d levels too high, so such a compound's gap is typically 0.6 to 1.1 eV too narrow, and can close."], "caution": "Some of these results are doubtful; see the notes after them.", "values": {"electronic_permittivity": 8.55, "refractive_index": 2.92, "principal_refractive_indices": [2.918, 2.918, 2.938], "birefringence": 0.02, "reflectance_below_the_gap": 0.241, "electronic_polarisability_Å3_per_formula_unit": 37.2, "electronic_permittivity_tensor": [[8.52, 0, 0], [0, 8.52, 0], [0, 0, 8.63]], "born_charges_e": [{"site": "Cu1", "mean": 0.44, "tensor": [[0.49, 0, 0], [0, 0.37, 0], [0, 0, 0.45]]}, {"site": "Cu2", "mean": 0.75, "tensor": [[0.78, 0.21, 0], [0.21, 0.78, 0], [0, 0, 0.69]]}, {"site": "Hf", "mean": 2.06, "tensor": [[2.04, 0, 0], [0, 2.04, 0], [0, 0, 2.11]]}, {"site": "Te", "mean": -1.11, "tensor": [[-1.12, -0.55, -0.57], [-0.55, -1.12, -0.57], [-0.49, -0.49, -1.1]]}]}, "structure": {"cell": {"a": 5.973, "c": 12.214}, "sites": [["Cu", "4c", 0, 0.5, 0], ["Cu", "4e", 0, 0, 0.2327], ["Hf", "2a", 0, 0, 0], ["Te", "8i", 0.2357, 0.2357, 0.3721]], "relaxed_in": "r²SCAN+rVV10", "starting_structure": "a calculated one from the Alexandria database"}, "ground_state": {"method": "r²SCAN+rVV10", "program": "dft", "energy_above_hull_meV_per_atom": 54, "magnetic_order": "none"}, "notes_on_the_results": {"notes": ["The DFT code puts the error of ε∞ from its k-points at 0.19, or 2.2% of its mean, which is within the 5% that we allow.", "Where the gap without exact exchange is narrow or closed, as it is here, HSE06's electronic permittivity can be far off."]}, "run_times": {"this_property": ["HSE06 single point (9 atoms, 3×3×3 k-mesh): 21 s on 16 vCPUs (AMD EPYC).", "HSE06 DFPT permittivity and Born charges with their ground state (9 atoms, 3×3×3 k-mesh, 6×6×6 k-mesh for the field's response in a reduced basis, 2×2×2 k-mesh for the exact exchange in that response): 12 min on 32 vCPUs (AMD EPYC).", "Together these used 6.3 vCPU-hours."]}}